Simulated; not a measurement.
{"formula": "WC", "space_group": "P-6m2", "property": "relaxed structure and ground state", "method": {"name": "BEEF-vdW", "program": "VASP 6.6.1", "in_general": "The crystal is relaxed with density functional theory in VASP, a plane-wave PAW code, using BEEF-vdW, a nonlocal van der Waals functional that was trained on molecules, solids and surfaces, with spin. DFT starts from a learned potential's guess (PET-MAD or PET-OMat) where that lies near the starting structure, and from the starting structure too where the guess goes far. A few collinear magnetic orders are tried wherever a moment survives, and the relaxation keeps the starting symmetry unless such an order lowers it. All this is at 0 K, for perfectly ordered crystals, without zero-point energy, spin–orbit coupling or a Hubbard U. VASP gives the energies, forces and stresses, and our own optimiser moves the atoms and the cell, with the stress corrected for the finite cutoff."}, "values": {"volume_Å3_per_atom": 10.53, "density_g_per_cm3": 15.45, "formation_energy_eV_per_atom": -0.12, "band_gap_eV": 0.0, "magnetic_order": "none"}, "structure": {"cell": {"a": 2.921, "c": 2.849}, "sites": [["W", "1a", 0, 0, 0], ["C", "1d", "1/3", "2/3", 0.5]], "relaxed_in": "BEEF-vdW", "starting_structure": "a measured one from the Crystallography Open Database", "before_relaxation": {"space_group": "P-6m2", "cell": {"a": 2.906, "c": 2.838}, "sites": [["W", "1a", 0, 0, 0], ["C", "1d", "1/3", "2/3", 0.5]]}}, "measured": ["Measured at 300 K: a = 2.906 Å and c = 2.838 Å (Litasov et al., Journal of Applied Physics, 2010; COD 1501516). The relaxed volume is 1.4% larger."], "notes_on_the_results": {"notes": ["Relaxed WC: space group P-6m2, 2 atoms in the primitive cell, 10.53 Å³ per atom, 15.45 g/cm³", "Neighbours: W has 6 C at 2.21 Å and 8 W (2 at 2.85 and 6 at 2.92 Å) [WC₆ trigonal prism]. C has 6 W at 2.21 Å.", "Formation energy: −0.120 eV per atom, from bcc W (space group Im-3m) and graphite (space group P6_3/mmc).", "Magnetism: no moments. No lower state came from starting with parallel spins.", "Band gap (BEEF-vdW): none, so it is a metal. Its electrons could fill whole bands, but these overlap the next by at least 1.20 eV. The density of states at the Fermi level, averaged over about 0.1 eV, is 0.15 per eV per atom."]}, "run_times": {"this_calculation": ["VASP, BEEF-vdW single point, 3 runs (2 atoms, light settings): from 11 s (252 k-points, spin-polarised) to 21 s (13×13×13 k-mesh, spin-polarised) on 16 vCPUs (AMD EPYC), summing to 45 s.", "The learned potential PET-OMat, finite-difference Hessian to precondition DFT's relaxation, 2 runs (2 atoms): 9 to 11 s each on 4 vCPUs (AMD EPYC).", "VASP, BEEF-vdW relaxation, 2 runs (2 atoms): 55 s (14×14×14 k-mesh, 4 steps) and 2.0 min (6,156 k-points, 3 steps) on 16 vCPUs.", "VASP, BEEF-vdW single point with band energies (2 atoms, 14×14×14 k-mesh, bands at 370 k-points): 33 s on 16 vCPUs (AMD EPYC).", "Together these used 69 vCPU-minutes."]}}